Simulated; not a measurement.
{"formula": "LaGaSi", "space_group": "Pmma", "property": "electric field gradients and quadrupole couplings", "method": {"name": "r²SCAN", "program": "dft", "known_error": "In our tests on 74 crystals, 83 quadrupole couplings of various elements lay typically 10% from the measured ones, and within 25% four times in five, though small ones can be far off."}, "notes": ["The gradients are for atoms at rest. Vzz is the tensor's principal value of largest size. A coupling is the size of eQVzz/h, for the isotope's tabulated quadrupole moment Q (Stone, IAEA, INDC(NDS)-0833, 2021)."], "caution": "Some of these results are doubtful; see the notes after them.", "values": {"sites": {"La": {"Vzz_1e21_V_per_m2": 3.31, "asymmetry": 0.98, "isotope": "139La", "quadrupole_coupling_size_MHz": 16.5, "highest_NQR_line_MHz": 3.17}, "Ga": {"Vzz_1e21_V_per_m2": 1.78, "asymmetry": 0.1, "Vzz_axis": "along c (towards a neighbouring Si)", "isotope": "69Ga", "quadrupole_coupling_size_MHz": 7.37, "highest_NQR_line_MHz": 3.69}, "Si": {"Vzz_1e21_V_per_m2": 2.8, "asymmetry": 0.84}}}, "structure": {"cell": {"a": 4.241, "b": 4.457, "c": 7.159}, "sites": [["La", "2e", 0.25, 0, 0.2416], ["Ga", "2f", 0.25, 0.5, 0.584], ["Si", "2f", 0.25, 0.5, 0.9225]], "relaxed_in": "r²SCAN", "starting_structure": "a calculated one from the Alexandria database"}, "ground_state": {"method": "r²SCAN", "program": "dft", "energy_above_hull_meV_per_atom": 13, "magnetic_order": "none"}, "notes_on_the_results": {"notes": ["By Löwdin's projections, Ga's p orbital along the axis of Vzz holds 0.72 electrons, and the two across it 0.82 each on average. These counts move charge from anions to cations, so they compare only between sites with like neighbours, and to about 0.03 electron. In our tests an imbalance of under 0.2 electron followed the gradient poorly.", "At La and Si, a coarser mesh of k-points may change the gradient by up to a quarter, or by 0.04 × 10²¹ V/m² where it is small.", "Where the asymmetry is near 1, Vzz's sign and axis say little.", "The remaining notes are on the crystal's structure and ground state.", "The crystal lies 13 meV per atom above another structure of this formula, one from the Materials Project in space group I4_1md."]}, "run_times": {"this_property": ["r²SCAN single point with electric field gradients (6 atoms, 2,912 k-points): 8 s on 16 vCPUs (AMD EPYC).", "r²SCAN single point with electric field gradients (6 atoms, 1,386 k-points): 46 s on 4 vCPUs (Intel Xeon).", "r²SCAN single point (6 atoms, 640 k-points): 34 s on 4 vCPUs (Intel Xeon).", "Together these used 7.5 vCPU-minutes."]}}